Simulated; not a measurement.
{"formula": "VWSe2S2", "space_group": "P-6m2", "property": "orbital make-up of the electronic states", "method": {"name": "r²SCAN+rVV10, with Löwdin's projections of the states", "program": "our DFT code", "known_error": "In our tests on 61 crystals, our DFT code and VASP agreed within 0.05 eV on a centre and 1 point on a share nine times in ten, but another choice of orbitals often changes a share by 10 to 60% of itself, and typically moves a centre by 0.1 eV, or by 0.3 for an early metal's d and 0.7 for a metal's p."}, "notes": ["Our DFT code projects the states on free atoms' orbitals, made orthogonal by Löwdin's method, and our own script averages over energy, so counts and shares are approximate.", "A shell's centre is the mean energy of the middle 80% of its filled states, over all its element's atoms, and its marks are the means around their 10% and 90% points. Its count includes its share of the bonds, so a formally empty shell has one too.", "Energies are from the valence-band top, and states are counted down to −17 eV. A shell may have gaps between its marks, so its centre is a mean and needn't be a level. Weight in a distant band can pull a mark far out, and the centre too.", "The shares of the highest filled and the lowest empty state are means over any states that are degenerate with them. Those within 0.3 eV can differ, since a flatter band nearby can outweigh that state.", "The rest of the states lies in shells that aren't named, such as most elements' outer s, or in no orbital, as between the atoms. Most metals' empty p shells aren't projected on, so their neighbours' counts and shares take in part of that weight.", "These states are calculated without spin–orbit coupling, which would split Se 4p and W 5d.", "The remaining notes are on the crystal's structure and ground state.", "r²SCAN+rVV10 can choose the wrong magnetic order, or give one to a crystal that really has none."], "caution": "The crystal's structure or ground state is in some doubt; see the notes after the results.", "structure": {"cell": {"a": 3.238, "c": 12.707}, "sites": [["V", "1a", 0, 0, 0], ["W", "1d", "1/3", "2/3", 0.5], ["Se", "2h", "1/3", "2/3", 0.1265], ["S", "2g", 0, 0, 0.3788]], "relaxed_in": "r²SCAN+rVV10", "starting_structure": "a calculated one, made by putting other elements into a structure from the Materials Project or the Crystallography Open Database and relaxing it with the learned potential PET-OMat"}, "values": {"filled_shells": {"V 3d": {"electrons_per_atom": 3.9, "centre_eV": -2.35, "lower_mark_eV": -6.1, "upper_mark_eV": -0.8}, "W 5d": {"electrons_per_atom": 4.9, "centre_eV": -3.88, "lower_mark_eV": null, "upper_mark_eV": -1.2}, "Se 4p": {"electrons_per_atom": 4.3, "centre_eV": -3.25, "lower_mark_eV": -5.5, "upper_mark_eV": -1.2}, "S 3p": {"electrons_per_atom": 4.3, "centre_eV": -4.2, "lower_mark_eV": -6.6, "upper_mark_eV": -2.0}}, "shares_within_0.3_eV_of_the_valence_band_top_percent": {"W 5d": 45, "S 3p": 23, "V 3d": 13, "Se 4p": 12, "the rest": 7}, "shares_within_0.3_eV_of_the_conduction_band_bottom_percent": {"V 3d": 78, "Se 4p": 14, "the rest": 8}, "shares_of_the_highest_filled_state_percent": {"W 5d": 37, "V 3d": 29, "S 3p": 19, "Se 4p": 8, "the rest": 7}, "shares_of_the_lowest_empty_state_percent": {"V 3d": 74, "Se 4p": 14, "W 5d": 1, "the rest": 11}, "other_spins_edge_below_the_valence_band_top_eV": 0.04, "other_spins_edge_above_the_conduction_band_bottom_eV": 0.38, "top_and_bottom_have_opposite_spins": true}, "ground_state": {"method": "r²SCAN+rVV10", "program": "our DFT code", "energy_above_hull_meV_per_atom": 21, "magnetic_order": "ferromagnetic", "kind_of_order_is_decided_in_this_method": false}, "notes_on_the_results": {"notes": ["Part of W 5d lies far down, among the s bands, which pull its lower mark down to −9.4 eV, so that isn't given as a value.", "The remaining notes are on the crystal's structure and ground state.", "The magnetic order is undecided, since the lowest states are too close to rank with confidence.", "The V ions lie on a symmetry axis and, by a rough count from the net moment, may have their d level partly filled, and no run started from a Jahn–Teller distortion that alternates from ion to ion. So r²SCAN+rVV10 could have missed a gap that needs such a distortion, or an order of the orbitals or charges.", "Calculated moments can open a gap as narrow as this crystal's in one that is really a metal, as r²SCAN's do in TaSe₂, though a real gap may also be wider."]}, "run_times": {"this_property": ["Our DFT code, r²SCAN+rVV10 single point with density of states (6 atoms, 507 k-points, 2,000-point k-mesh for the density of states, spin-polarised): 34 s on 16 vCPUs (AMD EPYC)."]}}